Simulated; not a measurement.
{"formula": "Ba2RhIr3O12", "space_group": "C2", "property": "band gap", "method": {"name": "HSE06, without phonons or spin–orbit coupling", "program": "dft", "known_error": "In our one test on a magnet of a 4d or 5d metal HSE06's gap was about 2 eV wider than the measured one, and in 44 magnetic insulators of 3d metals it missed by 0.7 eV on average."}, "notes": ["Whether the gap is direct is judged in the zone of the magnetic cell, which is twice as large as the crystal's primitive cell and folds its bands.", "HSE06 with spin–orbit coupling isn't set up here for magnets.", "Spin–orbit coupling, which is left out, may change this gap.", "An atomic sphere holds only a third to three quarters of a 4d or 5d ion's spin.", "The remaining notes are on the crystal's structure and ground state.", "Without a U, r²SCAN can turn an insulating oxide or halide with moments into a metal.", "The magnetic orders were compared without spin–orbit coupling, which is strong on Ir, and can change which is lowest.", "r²SCAN can give a metal moments that are too large, or that the real one lacks, and can choose the wrong order."], "caution": "Some of these results are doubtful; see the notes after them.", "values": {"band_gap_eV": 0.59, "gap_type": "direct", "least_direct_gap_eV": 0.59, "band_gap_with_spin_orbit_eV": null, "sizes_of_the_largest_moments_within_atomic_spheres_μB": {"Ir": 0.72, "Rh": 0.54, "O": 0.22}}, "structure": {"cell": {"a": 12.067, "b": 7.084, "c": 7.025, "beta": 124.74}, "sites": [["Ba", "4c", 0.1166, 0, 0.3693], ["Rh", "2a", 0, 0.4435, 0], ["Ir", "2b", 0, 0.4495, 0.5], ["Ir", "4c", 0.2478, 0.6932, 0.0003], ["O", "4c", 0.0868, 0.4311, 0.3472], ["O", "4c", 0.1048, 0.6653, 0.6817], ["O", "4c", 0.1085, 0.224, 0.678], ["O", "4c", 0.1338, 0.246, 0.0939], ["O", "4c", 0.1381, 0.6363, 0.1082], ["O", "4c", 0.1787, 0.9441, 0.973]], "relaxed_in": "r²SCAN", "starting_structure": "a calculated one from the Alexandria database"}, "ground_state": {"method": "r²SCAN", "program": "dft", "energy_above_hull_meV_per_atom": 60, "band_gap_eV": 0.0, "band_gap_with_spin_orbit_eV": 0.0, "magnetic_order": "antiferromagnetic"}, "notes_on_the_results": {"notes": ["HSE06 can hold up moments and open a false gap in a compound of a 4d or 5d metal that is really a metal, as many ruthenates and molybdates are.", "The structure was relaxed as a metal's, since r²SCAN leaves it no gap.", "The remaining notes are on the crystal's structure and ground state.", "The crystal's relaxation began in space group R-3m with 18 atoms in the primitive cell, and didn't keep that symmetry.", "Spin–orbit coupling takes the ground state's largest spin moment from 0.37 to 0.08 μB."]}, "run_times": {"this_property": ["HSE06 single point with band energies, 3 runs (36 atoms, 36 k-points, spin-polarised): from 2.1 min (bands at 5 k-points) to 5.4 min (bands at 14 k-points) on 32 vCPUs, summing to 12 min.", "PBEsol+U single point, 6 runs (36 atoms, 6 k-points, spin-polarised): 36 to 38 s each on 4 vCPUs (Intel Xeon), summing to 3.7 min.", "PBEsol+U search for the lowest filling of the orbitals (36 atoms, 6 k-points, spin-polarised, light settings): 15 min on 4 vCPUs (Intel Xeon).", "Together these used 7.6 vCPU-hours."]}}